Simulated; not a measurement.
{"subject": "A step of wet etching: the B–N bond of B(OH)₂–NHSiH₃, attacked in water by HF with H₃O⁺, with 3 further water molecules", "context": "The cluster is a free molecule that stands for one site of SiBN, with no lattice to hold it. The etchant is met in acidified HF. Clusters and etchants are crossed systematically, so this needn't be a workable etch, and one step's rate isn't a film's etch rate.", "cluster_smiles": "O[B:1](O)[NH:2][SiH3]", "etchant_smiles": "[FH:3].[OH3+]", "numbered_atoms": "1 is the centre, 2 leaves it, and 3 or an atom like it attacks. Protons on N, O, S and halogens are free to move, so the names are of the starting forms.", "total_charge": 1, "method": {"search": "A learned potential (OrbMol-v2), with a correction for the solvent that we fitted to DFT, searched at random for the complexes, intermediates and saddles, with protons passing directly or by way of the other molecules. It kept only paths on which the named etchant breaks the named bond, though a water may bind the centre too, and which leave the cluster's other bonds whole. So an attack by another of the molecules, on another bond or on a capping group may be faster. Most of that search ran on a quicker network that we taught to copy the potential, which then refined the lowest. All structures are closed shells, so no path by way of radicals, or of the solid's own electrons and holes, was searched.", "structures_and_vibrations": "B3LYP-D4 in PySCF, in a C-PCM continuum of water with SMD's radii (but at least 2 Å for metals), then converged the lowest candidates, followed each saddle downhill to both its ends by relaxations in short steps, and gave the vibrations, by differences of its forces. Its basis is def2-SVP on H to F, and def2-TZVP on heavier atoms without the main groups' f functions, with diffuse functions on N, chalcogens and halogens. Every structure, vibration and energy here is from DFT or beyond. ", "energies": "Final energies are single points by PySCF, in the def2-TZVPD basis with density fitting, in SMD's continuum of water at 25 °C, with SMD18's radii for Br and I and at least 2 Å for each metal. Elements past Kr have def2's scalar-relativistic core potentials, and there is no other relativity, no spin–orbit coupling and no counterpoise correction. The second continuum is C-PCM, with 1.2 times the van der Waals radii (1.32 Å for H, and at least 2.4 Å for metals) and no surface tensions. The values in a vacuum are on the same structures. There most ions with two or more negative charges don't bind their last electrons, which only the basis holds in. CCSD(T) is a composite estimate of its basis limit in a vacuum, with ωB97M-V's solvation energy added: Hartree–Fock in quadruple zeta, MP2's correlation extrapolated from triple and quadruple zeta (both by PySCF), and Psi4's DLPNO-CCSD(T) less its local MP2 in triple zeta, with its normal cut-offs, but for a tight one on pairs and looser ones on triples. The bases are jun-cc-pV(n+d)Z for H, B to F and Al to Cl, cc-pwCVnZ for the d block, and aug-cc-pwCVnZ less its highest diffuse shell for the heavier p block, with core potentials from Cu on. The d block's outer cores and the heavier p block's d shells are correlated, and other cores are frozen. On 14 small reactions of ours, the local approximation was 0.014 eV (0.6% of their mean size) from canonical CCSD(T) on average, and at most 0.04 eV (3%), and bound every complex a little too weakly.", "charges_and_bond_orders": "Charges, Wiberg's bond orders (both in intrinsic atomic orbitals) and frontier levels are ωB97M-V's in SMD. Atoms are numbered by their lines in that point's own structure, and angles are in degrees.", "free_energies": "A free energy adds to each method's energy the zero-point and thermal terms of a rigid rotor and harmonic oscillator, with Grimme's free-rotor entropy for soft modes, at 1 mol/L. Each state is the lowest arrangement that was found for it, with no symmetry number or entropy of conformers, so values are for one bond. Changes of conformer and of hydrogen bonds, the moves of protons away from an intermediate's centre or within the reactants' and products' complexes, and a metal's uptake of water are all taken to be fast.", "barriers_and_rates": "The barrier is the largest rise in free energy along the path, from the separate reactants, their complex, or any intermediate that is reached before that rise's top. B3LYP-D4, with estimated thermal terms, judges which minima off the path are so reached. But where such a minimum seemed deep enough to raise the barrier, and its way in lay within about 30 kJ/mol of that top, ωB97M-V at 25 °C settles it for all methods. Every method's barrier is along the path that is lowest by ωB97M-V, which needn't be its own lowest. Rates are Eyring's, with no tunnelling or recrossing. The continuum is that of pure water at 25 °C at every temperature, which is a rough stand-in for a hot or concentrated bath, and its own entropy is counted in the energy. Bringing molecules together costs a gas's entropy here, so a barrier from the separate reactants probably grows too fast with temperature, by roughly 15 kJ/mol in 100 K, and these rates give no reliable activation energy."}, "known_errors": "These calculations missed their check against measurements, in every method. On 31 measured rates of molecules in water, ωB97M-V's barriers are 13 kJ/mol (17%) off on average, which is over a hundredfold in rate. It orders 49 of 53 clearly different pairs of molecules' rates rightly, but its differences are about as far off as the measured ones are large. Against 19 etch rates of Si, Ge and their compounds, each taken as one site's barrier, it's 27 kJ/mol (30%) off, and orders only 16 of 21 clear pairs rightly, so it doesn't predict selectivities. Its 22 activation energies are 30 kJ/mol (51%) too low on average. No molecule tested an oxidation, fluoride's attack on Si, or any bond of Si or Ge but Si–O, and nothing tested HfO₂, ZrO₂, a low-k film or any III–V compound but AlN. In our own tests, three new searches in place of the one, with an earlier and less thorough way of following them up, moved 102 barriers by 4 kJ/mol (6%) on average, 13 of them by over 10, and by at most 26. Converging and vibrating the structures again in a triple-zeta basis on every atom moved 21 smaller cases' barriers by 1.2 kJ/mol (1.4%) on average, and by at most 4. The forces leave out the grid's response. Adding it, on a finer grid, moved 34 structures' free energies by 0.3 kJ/mol on average (0.4% of a typical barrier), and by at most 3.", "separate_reactants": {"about": "The zero of every level is the cluster alone at 1 mol/L, and the etchant together with its waters at 1 mol/L, each in the continuum. That leaves out the coming together of HF and H₃O⁺ from a dilute bath, whose free energy is +21 kJ/mol by ωB97M-V at 1 mol/L, from three waters round each.", "cluster": {"centre": "B2", "centre's_charge": 0.92, "centre's_neighbours": [{"atoms": "B2–N4", "group": "NH(Si), which leaves", "length_ang": 1.428, "bond_order": 1.04, "charge": -1.04, "hydrogen_bonds_accepted": 0}, {"atoms": "B2–O1", "group": "OH", "length_ang": 1.381, "bond_order": 0.98, "charge": -0.75, "hydrogen_bonds_accepted": 0, "angle_from_the_leaving_atom": 118}, {"atoms": "B2–O3", "group": "OH", "length_ang": 1.379, "bond_order": 0.99, "charge": -0.75, "hydrogen_bonds_accepted": 0, "angle_from_the_leaving_atom": 124}], "highest_filled_eV": -9.938, "lowest_empty_eV": 0.649}, "etchant_with_its_waters": {"molecules": "HF + H₃O⁺ + 3 H₂O", "highest_filled_eV": -12.274, "imaginary_modes_counted_as_real_per_cm": ["30i"]}}, "mechanism": "associative: the centre takes a new group, and the bond breaks afterwards", "lowest_path_found": [{"point": "the reactants' complex", "molecules": "BSiH₇NO₂⁺ + HF + 4 H₂O", "free_energy_at_25_C_kJ_per_mol": {"ωB97M-V": 27.4, "PBE0-D3(BJ)": 27.0, "r²SCAN-D4": 29.8, "LC-ωPBE-D3(BJ)": 30.6, "CCSD(T)": 25.7, "ωB97M-V in C-PCM": 21.9}, "energy_without_thermal_terms_by_ωB97M-V_kJ_per_mol": -37.2, "centre": "B2", "centre's_charge": 0.96, "centre's_neighbours": [{"atoms": "B2–N4", "group": "NH₂(Si), which leaves", "length_ang": 1.529, "bond_order": 0.75, "charge": -0.87, "hydrogen_bonds_accepted": 0}, {"atoms": "B2–O1", "group": "OH", "length_ang": 1.339, "bond_order": 1.13, "charge": -0.72, "hydrogen_bonds_accepted": 0, "angle_from_the_leaving_atom": 121}, {"atoms": "B2–O3", "group": "OH", "length_ang": 1.355, "bond_order": 1.07, "charge": -0.71, "hydrogen_bonds_accepted": 0, "angle_from_the_leaving_atom": 114}]}, {"point": "saddle 1", "what": "Between the two ends of its descents, B2–F6 forms and H17 moves from F6 to O10.", "unstable_mode_per_cm": "222i", "that_mode_mostly_changes": ["B2–F6", "F6–H17", "O10–H17"], "free_energy_at_25_C_kJ_per_mol": {"ωB97M-V": 33.6, "PBE0-D3(BJ)": 41.0, "r²SCAN-D4": 36.9, "LC-ωPBE-D3(BJ)": 40.4, "CCSD(T)": 38.2, "ωB97M-V in C-PCM": 34.7}, "energy_without_thermal_terms_by_ωB97M-V_kJ_per_mol": -35.3, "centre": "B2", "centre's_charge": 0.93, "centre's_neighbours": [{"atoms": "B2–N4", "group": "NH₂(Si), which leaves", "length_ang": 1.548, "bond_order": 0.72, "charge": -0.84, "hydrogen_bonds_accepted": 0}, {"atoms": "B2–O1", "group": "OH", "length_ang": 1.353, "bond_order": 1.07, "charge": -0.74, "hydrogen_bonds_accepted": 0, "angle_from_the_leaving_atom": 121}, {"atoms": "B2–O3", "group": "OH", "length_ang": 1.366, "bond_order": 1.02, "charge": -0.73, "hydrogen_bonds_accepted": 0, "angle_from_the_leaving_atom": 113}, {"atoms": "B2–F6", "group": "F", "length_ang": 2.135, "bond_order": 0.18, "charge": -0.58, "hydrogen_bonds_accepted": 1, "angle_from_the_leaving_atom": 89}], "other_changing_bonds": [{"atoms": "F6–H17", "length_ang": 1.194, "bond_order": 0.36}, {"atoms": "O10–H17", "length_ang": 1.16, "bond_order": 0.47}]}, {"point": "intermediate 1", "what": "an adduct", "molecules": "BSiH₇NO₂F + H₃O⁺ + 3 H₂O", "free_energy_at_25_C_kJ_per_mol": {"ωB97M-V": -16.7, "PBE0-D3(BJ)": -14.5, "r²SCAN-D4": -15.4, "LC-ωPBE-D3(BJ)": -15.0, "CCSD(T)": -17.2, "ωB97M-V in C-PCM": -20.0}, "energy_without_thermal_terms_by_ωB97M-V_kJ_per_mol": -93.0, "centre": "B2", "centre's_charge": 0.95, "centre's_neighbours": [{"atoms": "B2–N4", "group": "NH₂(Si), which leaves", "length_ang": 1.615, "bond_order": 0.62, "charge": -0.85, "hydrogen_bonds_accepted": 0}, {"atoms": "B2–O1", "group": "OH", "length_ang": 1.457, "bond_order": 0.79, "charge": -0.73, "hydrogen_bonds_accepted": 1, "angle_from_the_leaving_atom": 111}, {"atoms": "B2–O3", "group": "OH", "length_ang": 1.438, "bond_order": 0.83, "charge": -0.75, "hydrogen_bonds_accepted": 1, "angle_from_the_leaving_atom": 106}, {"atoms": "B2–F6", "group": "F", "length_ang": 1.423, "bond_order": 0.73, "charge": -0.51, "hydrogen_bonds_accepted": 0, "angle_from_the_leaving_atom": 106}]}, {"point": "saddle 2", "what": "Between the two ends of its descents, B2–N4 breaks.", "unstable_mode_per_cm": "112i", "that_mode_mostly_changes": ["B2–N4"], "free_energy_at_25_C_kJ_per_mol": {"ωB97M-V": 8.3, "PBE0-D3(BJ)": 15.3, "r²SCAN-D4": 11.5, "LC-ωPBE-D3(BJ)": 17.0, "CCSD(T)": 10.2, "ωB97M-V in C-PCM": 14.0}, "energy_without_thermal_terms_by_ωB97M-V_kJ_per_mol": -50.4, "centre": "B2", "centre's_charge": 1.02, "centre's_neighbours": [{"atoms": "B2–N4", "group": "NH₂(Si), which leaves", "length_ang": 2.401, "bond_order": 0.16, "charge": -0.97, "hydrogen_bonds_accepted": 0}, {"atoms": "B2–O1", "group": "OH", "length_ang": 1.372, "bond_order": 0.97, "charge": -0.75, "hydrogen_bonds_accepted": 1, "angle_from_the_leaving_atom": 96}, {"atoms": "B2–O3", "group": "OH", "length_ang": 1.368, "bond_order": 1.0, "charge": -0.75, "hydrogen_bonds_accepted": 0, "angle_from_the_leaving_atom": 99}, {"atoms": "B2–F6", "group": "F", "length_ang": 1.365, "bond_order": 0.81, "charge": -0.46, "hydrogen_bonds_accepted": 0, "angle_from_the_leaving_atom": 93}]}, {"point": "the products' complex", "molecules": "BH₂O₂F + SiH₆N⁺ + 4 H₂O", "free_energy_at_25_C_kJ_per_mol": {"ωB97M-V": -36.1, "PBE0-D3(BJ)": -31.6, "r²SCAN-D4": -29.9, "LC-ωPBE-D3(BJ)": -28.9, "CCSD(T)": -41.2, "ωB97M-V in C-PCM": -47.5}, "energy_without_thermal_terms_by_ωB97M-V_kJ_per_mol": -96.0, "centre": "B2", "centre's_charge": 1.05, "centre's_neighbours": [{"atoms": "B2–N4", "group": "NH₃(Si), which leaves", "length_ang": 4.467, "bond_order": 0, "charge": -0.8, "hydrogen_bonds_accepted": 0}, {"atoms": "B2–O1", "group": "OH", "length_ang": 1.357, "bond_order": 1.01, "charge": -0.75, "hydrogen_bonds_accepted": 1}, {"atoms": "B2–O3", "group": "OH", "length_ang": 1.348, "bond_order": 1.07, "charge": -0.76, "hydrogen_bonds_accepted": 0}, {"atoms": "B2–F6", "group": "F", "length_ang": 1.361, "bond_order": 0.82, "charge": -0.46, "hydrogen_bonds_accepted": 0}]}], "barrier": {"at_25_C_kJ_per_mol": {"ωB97M-V": 33.6, "PBE0-D3(BJ)": 41.0, "r²SCAN-D4": 36.9, "LC-ωPBE-D3(BJ)": 40.4, "CCSD(T)": 38.2, "ωB97M-V in C-PCM": 34.7}, "range_over_the_methods_kJ_per_mol": 7.4, "that_range_as_percent_of_ωB97M-V's_barrier": 22, "by_ωB97M-V_it_runs": "from the separate reactants to saddle 1", "its_parts_by_ωB97M-V_kJ_per_mol": {"energy_in_a_vacuum": -72.0, "the_continuum": 36.7, "zero_point_energy": 14.4, "thermal_enthalpy": -0.5, "minus_T_times_entropy": 55.2}, "the_same_rise_by_the_structures'_B3LYP-D4_kJ_per_mol": 35.1}, "rates": [{"celsius": 25, "barrier_by_ωB97M-V_kJ_per_mol": 33.6, "log10_of_the_rate_per_second_with_1_mol_per_L_of_etchant_with_its_parts_together": {"ωB97M-V": 6.9, "PBE0-D3(BJ)": 5.6, "r²SCAN-D4": 6.3, "LC-ωPBE-D3(BJ)": 5.7, "CCSD(T)": 6.1, "ωB97M-V in C-PCM": 6.7}}, {"celsius": 80, "barrier_by_ωB97M-V_kJ_per_mol": 43.7, "log10_of_the_rate_per_second_with_1_mol_per_L_of_etchant_with_its_parts_together": {"ωB97M-V": 6.4, "PBE0-D3(BJ)": 5.3, "r²SCAN-D4": 5.9, "LC-ωPBE-D3(BJ)": 5.4, "CCSD(T)": 5.7, "ωB97M-V in C-PCM": 6.2}}], "other_minima": [{"point": "intermediate 2", "what": "an adduct", "molecules": "BSiH₉NO₃⁺ + F⁻ + H₃O⁺ + 2 H₂O", "free_energy_at_25_C_kJ_per_mol": {"ωB97M-V": 19.9, "PBE0-D3(BJ)": 18.8, "r²SCAN-D4": 17.6, "LC-ωPBE-D3(BJ)": 16.8, "CCSD(T)": 22.6, "ωB97M-V in C-PCM": 24.4}, "energy_without_thermal_terms_by_ωB97M-V_kJ_per_mol": -57.4, "centre": "B2", "centre's_charge": 0.89, "centre's_neighbours": [{"atoms": "B2–N4", "group": "NH₂(Si), which leaves", "length_ang": 1.6, "bond_order": 0.65, "charge": -0.84, "hydrogen_bonds_accepted": 0}, {"atoms": "B2–O1", "group": "OH", "length_ang": 1.444, "bond_order": 0.82, "charge": -0.72, "hydrogen_bonds_accepted": 1, "angle_from_the_leaving_atom": 107}, {"atoms": "B2–O3", "group": "OH", "length_ang": 1.414, "bond_order": 0.93, "charge": -0.77, "hydrogen_bonds_accepted": 0, "angle_from_the_leaving_atom": 113}, {"atoms": "B2–O10", "group": "OH₂", "length_ang": 1.554, "bond_order": 0.62, "charge": -0.61, "hydrogen_bonds_accepted": 0, "angle_from_the_leaving_atom": 103}]}], "ways_into_side_wells": [{"from": "intermediate 1", "to": "an adduct", "point": "saddle 3", "what": "Between the two ends of its descents, H13 moves from N4 to O9, H19 moves from O9 to O7 and H21 moves from O8 to O3.", "unstable_mode_per_cm": "648i", "that_mode_mostly_changes": ["O7–H19", "O9–H19"], "free_energy_at_25_C_kJ_per_mol": {"ωB97M-V": 41.2, "PBE0-D3(BJ)": 38.4, "r²SCAN-D4": 33.9, "LC-ωPBE-D3(BJ)": 39.9, "CCSD(T)": 44.8, "ωB97M-V in C-PCM": 41.1}, "energy_without_thermal_terms_by_ωB97M-V_kJ_per_mol": -18.6, "centre": "B2", "centre's_charge": 0.92, "centre's_neighbours": [{"atoms": "B2–N4", "group": "NH(Si), which leaves", "length_ang": 1.53, "bond_order": 0.8, "charge": -1.03, "hydrogen_bonds_accepted": 1}, {"atoms": "B2–O1", "group": "OH", "length_ang": 1.443, "bond_order": 0.84, "charge": -0.75, "hydrogen_bonds_accepted": 1, "angle_from_the_leaving_atom": 114}, {"atoms": "B2–O3", "group": "OH₂", "length_ang": 1.545, "bond_order": 0.61, "charge": -0.6, "hydrogen_bonds_accepted": 0, "angle_from_the_leaving_atom": 108}, {"atoms": "B2–F6", "group": "F", "length_ang": 1.428, "bond_order": 0.73, "charge": -0.51, "hydrogen_bonds_accepted": 0, "angle_from_the_leaving_atom": 112}], "other_changing_bonds": [{"atoms": "O3–H21", "length_ang": 1.054, "bond_order": 0.59}, {"atoms": "N4–H13", "length_ang": 1.608, "bond_order": 0.19}, {"atoms": "O7–H19", "length_ang": 1.237, "bond_order": 0.4}, {"atoms": "O8–H21", "length_ang": 1.449, "bond_order": 0.23}, {"atoms": "O9–H13", "length_ang": 1.048, "bond_order": 0.64}, {"atoms": "O9–H19", "length_ang": 1.186, "bond_order": 0.44}]}, {"from": "an adduct", "to": "an adduct", "point": "saddle 4", "what": "Between the two ends of its descents, H17 moves from O9 to N4 and H23 moves from O8 to O9.", "unstable_mode_per_cm": "706i", "that_mode_mostly_changes": ["O9–H23", "O8–H23"], "free_energy_at_25_C_kJ_per_mol": {"ωB97M-V": 33.4, "PBE0-D3(BJ)": 29.7, "r²SCAN-D4": 26.1, "LC-ωPBE-D3(BJ)": 31.0, "CCSD(T)": 37.1, "ωB97M-V in C-PCM": 35.7}, "energy_without_thermal_terms_by_ωB97M-V_kJ_per_mol": -21.7, "centre": "B2", "centre's_charge": 0.93, "centre's_neighbours": [{"atoms": "B2–N4", "group": "NH(Si), which leaves", "length_ang": 1.528, "bond_order": 0.8, "charge": -1.02, "hydrogen_bonds_accepted": 1}, {"atoms": "B2–O1", "group": "OH₂", "length_ang": 1.54, "bond_order": 0.62, "charge": -0.62, "hydrogen_bonds_accepted": 0, "angle_from_the_leaving_atom": 111}, {"atoms": "B2–O3", "group": "OH", "length_ang": 1.448, "bond_order": 0.83, "charge": -0.73, "hydrogen_bonds_accepted": 1, "angle_from_the_leaving_atom": 110}, {"atoms": "B2–F6", "group": "F", "length_ang": 1.425, "bond_order": 0.73, "charge": -0.51, "hydrogen_bonds_accepted": 0, "angle_from_the_leaving_atom": 113}], "other_changing_bonds": [{"atoms": "N4–H17", "length_ang": 1.59, "bond_order": 0.2}, {"atoms": "O8–H23", "length_ang": 1.2, "bond_order": 0.43}, {"atoms": "O9–H17", "length_ang": 1.054, "bond_order": 0.62}, {"atoms": "O9–H23", "length_ang": 1.218, "bond_order": 0.41}]}, {"from": "the reactants' complex", "to": "intermediate 2", "point": "saddle 5", "what": "Between the two ends of its descents, B2–O10 forms.", "unstable_mode_per_cm": "176i", "that_mode_mostly_changes": ["B2–O10"], "free_energy_at_25_C_kJ_per_mol": {"ωB97M-V": 38.2, "PBE0-D3(BJ)": 46.4, "r²SCAN-D4": 43.7, "LC-ωPBE-D3(BJ)": 44.3, "CCSD(T)": 39.9, "ωB97M-V in C-PCM": 31.3}, "energy_without_thermal_terms_by_ωB97M-V_kJ_per_mol": -27.2, "centre": "B2", "centre's_charge": 0.91, "centre's_neighbours": [{"atoms": "B2–N4", "group": "NH₂(Si), which leaves", "length_ang": 1.56, "bond_order": 0.7, "charge": -0.83, "hydrogen_bonds_accepted": 0}, {"atoms": "B2–O1", "group": "OH", "length_ang": 1.358, "bond_order": 1.06, "charge": -0.74, "hydrogen_bonds_accepted": 0, "angle_from_the_leaving_atom": 119}, {"atoms": "B2–O3", "group": "OH", "length_ang": 1.37, "bond_order": 1.01, "charge": -0.72, "hydrogen_bonds_accepted": 0, "angle_from_the_leaving_atom": 112}, {"atoms": "B2–O10", "group": "OH₂", "length_ang": 2.104, "bond_order": 0.23, "charge": -0.69, "hydrogen_bonds_accepted": 1, "angle_from_the_leaving_atom": 93}]}], "net_reaction": {"about": "That bond's reaction with the neutral reagent, between separate molecules in the continuum with no explicit water, each at 1 mol/L but for water, which is pure. Against eight measured equilibria, ωB97M-V's net reactions are 28 kJ/mol (109%) too favourable for the four in which HF replaces a borate's OH, and 6 (47%) off on average for the rest. Against the NBS tables (Wagman et al., J. Phys. Chem. Ref. Data 11, Suppl. 2, 1982), ωB97M-V in SMD hydrates a lone HF 14 kJ/mol (43%) too weakly, and a water 4 kJ/mol (16%) too strongly, which by itself makes the side with HF too high.", "smiles": "F + OB(O)N[SiH3] >> N[SiH3] + OB(O)F", "free_energy_at_25_C_kJ_per_mol": {"ωB97M-V": -40.6, "PBE0-D3(BJ)": -38.4, "r²SCAN-D4": -44.7, "LC-ωPBE-D3(BJ)": -37.2, "CCSD(T)": -38.1, "ωB97M-V in C-PCM": -41.1}, "energy_without_thermal_terms_by_ωB97M-V_kJ_per_mol": -33.0}, "other_saddles_or_held_points": {"about": "These are the structures' own B3LYP-D4 energies, with no thermal terms, above the reactants' complex. None is on the paths above.", "list": [{"between": ["the products' complex", "an adduct"], "is_a_saddle": true, "energy_kJ_per_mol": 9.1, "changing_bonds_ang": ["O–H 1.55", "B–N 2.41", "O–H 1.02"]}, {"between": ["the reactants' complex", "an adduct"], "is_a_saddle": true, "energy_kJ_per_mol": 27.7, "changing_bonds_ang": ["B–F 2.02", "F–H 1.13", "O–H 1.22"]}]}, "starts_in_the_search": 9631, "series": ["B(OH)₂ bound to a bridge, in which what changes is the group that leaves", "B(OH)₂–NHSiH₃ with each etchant"], "structures_ang": {"the separate cluster": ["O 1.033 0.781 1.234", "B 0.851 0.664 -0.129", "O 1.711 1.351 -0.960", "N -0.219 -0.163 -0.589", "Si -1.334 -1.045 0.408", "H 1.776 1.355 1.473", "H 1.533 1.232 -1.905", "H -0.339 -0.240 -1.598", "H -2.102 -0.143 1.303", "H -0.638 -2.041 1.262", "H -2.271 -1.749 -0.499"], "the reactants' complex": ["O -0.746 2.632 -0.083", "B -1.528 1.751 0.554", "O -2.685 2.074 1.179", "N -1.155 0.270 0.643", "Si -2.441 -0.914 1.177", "F 1.071 0.013 2.274", "O 1.371 1.557 -1.307", "O 0.004 -0.723 -1.750", "O 2.632 -0.075 0.486", "O 1.942 -2.419 -0.765", "H 0.072 2.279 -0.532", "H -2.921 3.014 1.128", "H -0.759 -0.053 -0.276", "H -2.784 -0.586 2.572", "H -1.805 -2.240 1.059", "H -3.574 -0.756 0.248", "H 0.637 -1.437 -1.501", "H 2.577 -2.847 -1.363", "H -0.334 0.197 1.297", "H 1.807 2.046 -2.021", "H -0.519 -1.060 -2.492", "H 0.916 0.784 -1.724", "H 2.483 -0.949 0.044", "H 1.794 -0.029 1.491", "H 2.306 0.595 -0.168", "H 1.639 -3.124 -0.170"], "saddle 1": ["O 2.184 0.736 1.150", "B 0.980 1.138 1.619", "O 0.856 2.177 2.497", "N -0.236 0.180 1.646", "Si -1.893 0.881 1.260", "F 0.184 2.041 -0.144", "O -0.292 -2.081 -0.152", "O 2.131 -1.140 -0.798", "O -1.493 -0.925 -2.371", "O 0.628 0.689 -2.018", "H 2.197 0.000 0.492", "H 1.663 2.709 2.570", "H -0.262 -0.232 2.591", "H -2.157 0.671 -0.169", "H -2.811 0.057 2.078", "H -1.935 2.285 1.692", "H 0.397 1.369 -1.108", "H -0.630 -2.944 0.131", "H -0.820 -1.817 -0.940", "H -0.098 -0.639 1.013", "H 2.859 -1.698 -1.109", "H 1.370 -1.731 -0.575", "H -2.362 -0.519 -2.216", "H -1.570 -1.384 -3.223", "H 1.299 0.022 -1.697", "H -0.189 0.153 -2.219"], "intermediate 1": ["O -0.704 2.038 0.273", "B -0.527 1.057 1.336", "O -1.291 -0.137 1.097", "N 1.014 0.584 1.420", "Si 1.364 -0.818 2.526", "F -0.814 1.659 2.594", "O -0.008 1.339 -2.069", "O -0.676 -1.876 -0.907", "O 1.633 -0.495 -1.272", "O -1.742 -0.356 -2.902", "H -0.369 2.916 0.509", "H -2.240 0.050 1.044", "H 1.341 0.336 0.467", "H 2.824 -0.821 2.749", "H 0.925 -2.036 1.824", "H 0.626 -0.591 3.782", "H 1.575 1.402 1.691", "H -0.316 1.668 -1.136", "H 0.742 0.683 -1.866", "H -0.763 0.749 -2.444", "H -0.920 -1.315 -0.126", "H -0.839 -2.794 -0.646", "H 0.954 -1.211 -1.209", "H 2.385 -0.852 -1.769", "H -2.671 -0.134 -2.734", "H -1.506 -1.046 -2.232"], "saddle 2": ["O 0.265 -1.035 -1.884", "B -1.049 -1.393 -1.724", "O -2.019 -0.966 -2.590", "N -1.506 0.092 0.106", "Si -1.796 -0.749 1.605", "F -1.361 -2.503 -0.995", "O 1.914 -1.437 0.295", "O 1.999 1.188 0.401", "O 0.576 2.251 2.265", "O 0.917 1.630 -1.857", "H 0.855 -1.322 -1.150", "H 1.483 -1.880 1.044", "H -2.298 0.627 -0.254", "H -2.996 -1.599 1.428", "H -0.608 -1.583 1.905", "H -2.029 0.146 2.772", "H -1.736 -0.224 -3.145", "H 2.781 -1.866 0.200", "H 0.439 1.677 3.036", "H 0.647 0.699 -2.049", "H 1.409 1.569 1.145", "H -0.689 0.705 0.100", "H 1.984 0.179 0.449", "H -0.317 2.482 1.961", "H 1.550 1.872 -2.551", "H 1.583 1.438 -0.515"], "the products' complex": ["O -0.092 0.025 1.871", "B 1.135 -0.523 2.063", "O 2.260 -0.129 1.433", "N -0.903 -0.119 -1.891", "Si -1.036 -1.749 -1.073", "F 1.266 -1.544 2.953", "O -2.221 -1.143 2.953", "O -0.659 1.942 0.031", "O 1.718 0.233 -2.794", "O 1.999 1.744 -0.500", "H -0.850 -0.429 2.335", "H 1.945 0.837 -2.047", "H 1.845 0.760 -3.598", "H -1.284 -2.715 -2.159", "H -2.166 -1.657 -0.130", "H 0.259 -1.969 -0.409", "H -2.562 -1.780 2.304", "H -2.058 -1.669 3.752", "H 0.027 -0.007 -2.378", "H -1.640 0.035 -2.593", "H 2.152 0.586 0.752", "H -1.263 2.654 0.290", "H -0.556 1.352 0.816", "H 2.566 2.526 -0.412", "H 1.073 2.054 -0.356", "H -0.954 0.681 -1.215"], "intermediate 2": ["O -1.531 0.918 -0.369", "B -0.572 0.759 -1.436", "O -0.797 1.676 -2.489", "N 0.880 0.890 -0.776", "Si 1.073 2.317 0.340", "F -0.592 -2.514 -0.423", "O 1.594 -1.486 0.726", "O -1.722 -1.064 1.259", "O 0.190 -0.775 2.941", "O -0.572 -0.686 -2.008", "H -2.393 1.221 -0.695", "H -0.199 1.561 -3.242", "H 1.141 0.024 -0.253", "H 0.450 1.949 1.621", "H 2.529 2.525 0.486", "H 0.424 3.475 -0.300", "H -1.320 -1.768 0.631", "H 0.915 -2.058 0.296", "H 1.568 0.940 -1.540", "H 2.449 -1.922 0.591", "H -1.705 -0.216 0.686", "H -1.026 -0.933 2.007", "H 0.201 -1.434 3.653", "H 0.877 -1.067 2.292", "H -0.586 -1.510 -1.330", "H -1.275 -0.820 -2.667"], "saddle 3": ["O -0.116 1.627 0.625", "B 0.083 0.429 1.404", "O -0.855 -0.599 0.732", "N 1.508 -0.126 1.358", "Si 2.032 -1.364 2.477", "F -0.387 0.580 2.744", "O 0.344 1.048 -1.936", "O -2.957 0.192 -0.368", "O 1.678 -0.823 -1.192", "O -2.061 0.295 -2.960", "H 0.425 2.363 0.945", "H -1.063 -1.387 1.261", "H 1.671 -0.618 -0.165", "H 2.215 -0.870 3.867", "H 3.325 -1.922 2.009", "H 1.000 -2.429 2.479", "H 2.175 0.652 1.327", "H 0.105 1.391 -1.026", "H 1.036 0.066 -1.643", "H -0.508 0.758 -2.355", "H -1.748 -0.232 0.310", "H -2.725 0.275 -1.326", "H -3.219 1.081 -0.081", "H 2.598 -0.740 -1.493", "H -2.089 -0.567 -3.407", "H -2.466 0.920 -3.584"], "saddle 4": ["O -1.325 0.542 0.011", "B -0.771 -0.569 0.922", "O -1.134 -1.858 0.374", "N 0.749 -0.460 1.038", "Si 1.525 0.959 1.713", "F -1.444 -0.335 2.156", "O -0.141 1.023 -2.237", "O 0.102 -2.712 -1.735", "O 1.688 -0.939 -1.380", "O -1.880 2.854 1.055", "H -1.527 1.437 0.442", "H -2.093 -1.999 0.389", "H 1.095 -1.308 1.500", "H 2.987 0.712 1.731", "H 1.080 1.280 3.094", "H 1.222 2.116 0.839", "H 1.385 -0.708 -0.398", "H -0.870 0.703 -0.887", "H -0.651 0.738 -3.012", "H 0.644 0.440 -2.214", "H -0.422 -2.569 -2.541", "H -0.486 -2.449 -0.946", "H 0.955 -1.871 -1.655", "H 2.623 -1.204 -1.360", "H -2.228 2.774 1.958", "H -1.085 3.405 1.144"], "saddle 5": ["O 0.479 -1.339 1.566", "B 0.169 -0.018 1.635", "O -0.493 0.528 2.703", "N 1.090 1.016 0.915", "Si 0.656 2.793 1.091", "F 2.095 -2.096 -0.437", "O 0.616 -1.617 -2.231", "O -1.741 -2.308 -1.003", "O 0.213 1.045 -1.945", "O -1.325 0.138 0.162", "H 1.084 -1.614 0.840", "H -0.952 -0.124 3.254", "H 1.143 0.792 -0.092", "H 1.540 3.498 0.145", "H 0.946 3.151 2.490", "H -0.766 2.925 0.739", "H -0.258 -1.938 -1.897", "H 1.457 -1.884 -1.263", "H 2.047 0.864 1.269", "H 0.519 -0.628 -2.260", "H -1.681 -3.087 -0.427", "H -2.548 -2.437 -1.527", "H -0.615 0.942 -1.433", "H 0.021 1.671 -2.660", "H -1.552 -0.759 -0.190", "H -2.140 0.485 0.557"]}, "run_times": ["search by a learned potential (OrbMol-v2) plus a model of solvation (26 atoms): 1,178 s on 32 vCPUs (AMD EPYC).", "convergence of saddles, with the descents to their ends, by B3LYP-D4 in C-PCM water, in PySCF, 8 runs (26 atoms): 278 to 825 s each on 8 vCPUs (AMD EPYC, Intel Xeon).", "relaxation of the lowest candidates by B3LYP-D4 in C-PCM water, in PySCF, 5 runs (26 atoms): 44 to 545 s each on 8 vCPUs (AMD EPYC, Intel Xeon).", "vibrations by B3LYP-D4 in C-PCM water, in PySCF, 9 runs (26 atoms): 515 to 891 s each on 16 vCPUs (AMD EPYC, Intel Xeon).", "def2-TZVPD single points in PySCF, in four functionals in SMD water, and in ωB97M-V also in C-PCM and a vacuum, 17 runs (2 to 26 atoms): 11 to 917 s each on 4 vCPUs (AMD EPYC, Intel Xeon).", "search by a learned potential (OrbMol-v2) plus a model of solvation, 3 runs (11 to 15 atoms): 104 to 392 s each on 16 vCPUs (AMD EPYC, Intel Xeon).", "relaxation of the lowest candidates by B3LYP-D4 in C-PCM water, in PySCF, 9 runs (2 to 15 atoms): 12 to 165 s each on 4 vCPUs (AMD EPYC, Intel Xeon).", "vibrations by B3LYP-D4 in C-PCM water, in PySCF, 5 runs (2 to 15 atoms): 7 to 311 s each on 4 vCPUs (AMD EPYC).", "search by a learned potential (OrbMol-v2) plus a model of solvation, 3 runs (2 to 7 atoms): 11 to 35 s each on 4 vCPUs (AMD EPYC)."]}